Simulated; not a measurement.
{"formula": "ScInO3", "space_group": "R-3", "property": "pair of antisites", "of": {"defect": "In and Sc on each other's sites", "charge": 0}, "method": {"name": "r²SCAN supercell, relaxed in a fixed cell", "program": "dft", "known_error": "It wasn't checked against measurement; in our tests larger cells changed it by up to 0.52 eV, and may change it by more where the two atoms aren't neighbours or leave their sites."}, "notes": ["Two nearby atoms of unlike elements, from among In and Sc, were exchanged in a supercell of 80 atoms that repeats every 10.8 Å, and all atoms were relaxed in the fixed cell.", "Only the neutral defect was calculated, though in a crystal with a gap a charged one may cost less.", "The remaining notes are on the crystal's structure and ground state.", "The gap in r²SCAN is typically 20 to 30% too narrow, by our tests."], "values": {"energy_to_exchange_two_nearby_atoms_eV": 0.14}, "structure": {"cell": {"a": 5.418, "c": 14.408}, "sites": [["Sc", "6c", 0, 0, 0.1455], ["In", "6c", 0, 0, 0.3579], ["O", "18f", 0.0082, 0.3029, 0.7519]], "relaxed_in": "r²SCAN", "starting_structure": "a calculated one from the Open Quantum Materials Database"}, "ground_state": {"method": "r²SCAN", "program": "dft", "energy_above_hull_meV_per_atom": 37, "magnetic_order": "none"}, "notes_on_the_results": {"notes": ["The pair is In–Sc (3.06 Å), whose exchange takes 0.14 eV.", "The mean distance to the atoms that were nearest to each site goes from 2.20 to 2.15 Å with Sc on In's site (6 O) and from 2.13 to 2.18 Å with In on Sc's site (6 O).", "The crystal's gap in r²SCAN is 3.90 eV, and the swap leaves no level deep in it, and no free electrons or holes.", "A learned potential (PET-OMat) gave DFT its first guess, and found no other low minimum by pushing the atoms around this pair, leaving aside any in which it goes back."]}, "run_times": {"this_property": ["The learned potential PET-OMat, relaxations of a supercell with an antisite pair (80 atoms, 1 defect position): 29 s on 16 vCPUs (Intel Xeon).", "r²SCAN relaxation in a fixed cell, 2 runs (80 atoms, 9 k-points, 4 steps): 22 to 26 s each on 16 vCPUs (Intel Xeon).", "r²SCAN single point, 3 runs (80 atoms): from 16 s (16 k-points) to 29 s (9 k-points, spin-polarised) on 16 vCPUs, summing to 67 s.", "r²SCAN single point, 2 runs (10 atoms): 5 s (72 k-points) and 7 s (128 k-points) on 4 vCPUs (Intel Xeon).", "Together these used 39 vCPU-minutes.", "Its runs, timed or not, include those on the perfect crystal."]}}